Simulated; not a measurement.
{"formula": "ScIrPdAl", "space_group": "F-43m", "property": "Bader charges", "method": {"name": "r²SCAN, with Bader's analysis of the density", "program": "our DFT code", "known_error": "In our tests on over 100 crystals, our DFT code's and VASP's mean charges of an element differed by 0.01 e in the median, and by about 0.3 e at most, in perchlorates, where our DFT code's match a calculation with all the electrons."}, "notes": ["A Bader charge is not an oxidation state: in a salt it's usually smaller, and in an alloy it also counts how the atoms share the space.", "Our own script averages the atoms' charges, and gives any maximum of the density on a bond between two like atoms of a non-metal or metalloid to those atoms.", "Electrons between the atoms, as in an electride, count as an atom's unless the density has a maximum there.", "The values leave out spin–orbit coupling."], "structure": {"cell": {"a": 6.274}, "sites": [["Sc", "4a", 0, 0, 0], ["Ir", "4c", 0.25, 0.25, 0.25], ["Pd", "4d", 0.75, 0.75, 0.75], ["Al", "4b", 0.5, 0.5, 0.5]], "relaxed_in": "r²SCAN", "starting_structure": "a calculated one from the Alexandria database"}, "values": {"mean_charges_e": {"Sc": 1.62, "Ir": -2.27, "Pd": -1.11, "Al": 1.76}, "mean_basin_volumes_Å3": {"Sc": 9.3, "Ir": 25.8, "Pd": 19.6, "Al": 7.0}}, "ground_state": {"method": "r²SCAN", "program": "our DFT code", "energy_above_hull_meV_per_atom": 27, "magnetic_order": "none"}, "run_times": {"this_property": ["Our DFT code, r²SCAN single point with Bader charges (4 atoms, 15×15×15 k-mesh): 12 s on 4 vCPUs (AMD EPYC)."]}}